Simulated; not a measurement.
{"formula": "Pt2Ge", "space_group": "P4/nmm", "property": "electric field gradients and quadrupole couplings", "method": {"name": "r²SCAN", "program": "dft", "known_error": "These runs use's own PAW data, which differ from the ground state's."}, "notes": ["The gradients are for atoms at rest. Vzz is the tensor's principal value of largest size. A coupling is the size of eQVzz/h, for the isotope's tabulated quadrupole moment Q (Stone, IAEA, INDC(NDS)-0833, 2021). A site's number counts its element's sites in the structure's order.", "Spin–orbit coupling is left out, which can move the gradients at and beside Pt. In our tests it moved some heavy elements' by next to nothing, and Bi's in Bi₂Se₃ by over half."], "caution": "Some of these results are doubtful; see the notes after them.", "values": {"sites": {"Pt1": {"Vzz_1e21_V_per_m2": 9.48, "asymmetry": 0.0, "Vzz_axis": "along c"}, "Pt2": {"Vzz_1e21_V_per_m2": -10.2, "asymmetry": 0.0, "Vzz_axis": "along c (towards a neighbouring Ge)"}, "Ge": {"Vzz_1e21_V_per_m2": -9.73, "asymmetry": 0.0, "isotope": "73Ge", "quadrupole_coupling_size_MHz": 46.1, "highest_NQR_line_MHz": 7.68}}}, "structure": {"origin_choice": 2, "cell": {"a": 3.859, "c": 6.393}, "sites": [["Pt", "2a", 0.75, 0.25, 0], ["Pt", "2c", 0.25, 0.25, 0.3675], ["Ge", "2c", 0.25, 0.25, 0.7376]], "relaxed_in": "r²SCAN", "starting_structure": "a calculated one from the Alexandria database"}, "ground_state": {"method": "r²SCAN", "program": "dft", "energy_above_hull_meV_per_atom": 112, "magnetic_order": "none"}, "notes_on_the_results": {"notes": ["By Löwdin's projections in the DFT code, Pt1's d orbitals hold 9.01 electrons, and dxy + dx²−y² − (dxz + dyz)/2 − dz² is −0.04, with z along the axis of Vzz; Pt2's d orbitals hold 9.11 electrons, and dxy + dx²−y² − (dxz + dyz)/2 − dz² is +0.11, with z along the axis of Vzz. These counts move charge from anions to cations, so they compare only between sites with like neighbours, and to about 0.03 electron. A positive imbalance makes Vzz more positive, but uneven p orbitals, which aren't counted, often outweigh it.", "The gradient at Pt1 and Pt2 is what is left of large parts that cancel.", "At Ge, a coarser mesh of k-points may change the gradient by up to a quarter, or by 0.04 × 10²¹ V/m² where it is small.", "We haven't compared a gradient at Pt1 and Pt2 with measurement, so the known error doesn't cover it.", "The remaining notes are on the crystal's structure and ground state.", "The crystal lies 112 meV per atom above another structure of this formula, one built by analogy with a form of Pt₂Si, in space group I4/mmm."]}, "run_times": {"this_property": ["r²SCAN single point with electric field gradients (6 atoms, 4,050 k-points): 32 s on 4 vCPUs (Intel Xeon).", "r²SCAN single point with electric field gradients on a coarser k-mesh as a check (6 atoms, 1,960 k-points): 52 s on 4 vCPUs (Intel Xeon).", "r²SCAN single point (6 atoms, 968 k-points): 14 s on 4 vCPUs (AMD EPYC).", "Together these used 6.5 vCPU-minutes."]}}